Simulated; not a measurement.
{"formula": "C9H10O4", "space_group": "P-1", "property": "refractive index and optical absorption", "method": {"name": "r²SCAN+rVV10 by independent particles, moved to HSE06's gap, without excitons, local fields, phonons or spin–orbit coupling", "program": "dft", "known_error": "In our tests on three crystals of molecules or rare-gas atoms the refractive index was 6 to 9% too high, partly because their relaxed cells are denser than the measured ones."}, "notes": ["Local fields, which are strong in a molecule or a molecular ion, would lower the index most along its bonds, and can halve the birefringence, though they hardly changed a carbonate's.", "The onsets rest on HSE06's gap, which is too narrow in such crystals, and leave out excitons, which lower a real edge and so take back much of that error, or reverse it. In our two tests, that gap lay 0.3 and 0.4 eV above the measured edge of absorption.", "Coordinates of k are in the reciprocal axes of the conventional cell.", "The remaining notes are on the crystal's structure and ground state.", "In a crystal of molecules, the gap in r²SCAN+rVV10 was typically 35 to 45% narrower than by G₀W₀ in our tests."], "values": {"refractive_index_at_long_wavelengths": 1.77, "electronic_permittivity": 3.14, "refractive_index_at_589_nm": 1.83, "refractive_index_at_589_nm_by_polarisation": {"at 37° from c": 1.51, "at 33° from b": 1.87, "at 33° from a": 2.06}, "birefringence_at_long_wavelengths": 0.466, "birefringence_at_589_nm": 0.547, "abbe_number": 18, "onset_of_direct_absorption_at_1_per_μm_eV": 4.16, "onset_above_band_gap_eV": 0.01, "onset_of_direct_absorption_at_10_per_μm_eV": 4.21, "direct_absorption_at_589_nm_per_μm": 0, "efficiency_of_an_ideal_solar_cell_0.5_μm_thick_by_direct_absorption_percent": 0.0}, "structure": {"cell": {"a": 6.656, "b": 7.651, "c": 7.798, "alpha": 95.67, "beta": 94.68, "gamma": 96.46}, "sites": [["C", "2i", 0.0239, 0.343, 0.3318], ["C", "2i", 0.0508, 0.8237, 0.6258], ["C", "2i", 0.1078, 0.5684, 0.7725], ["C", "2i", 0.1791, 0.3219, 0.9157], ["C", "2i", 0.2327, 0.4105, 0.4013], ["C", "2i", 0.2441, 0.906, 0.6797], ["C", "2i", 0.3036, 0.6491, 0.8263], ["C", "2i", 0.3523, 0.9577, 0.2134], ["C", "2i", 0.3723, 0.8157, 0.7806], ["H", "2i", 0.0524, 0.1121, 0.4539], ["H", "2i", 0.0977, 0.1964, 0.9387], ["H", "2i", 0.1942, 0.9366, 0.1608], ["H", "2i", 0.2288, 0.4007, 0.0393], ["H", "2i", 0.3095, 0.2975, 0.8443], ["H", "2i", 0.2931, 0.0359, 0.6436], ["H", "2i", 0.361, 0.9647, 0.3544], ["H", "2i", 0.4089, 0.5844, 0.9032], ["H", "2i", 0.43, 0.8489, 0.1614], ["H", "2i", 0.4525, 0.5963, 0.4124], ["O", "2i", 0.0396, 0.4076, 0.8148], ["O", "2i", 0.3114, 0.5599, 0.3505], ["O", "2i", 0.33, 0.3286, 0.503], ["O", "2i", 0.435, 0.1215, 0.1593]], "relaxed_in": "r²SCAN+rVV10", "starting_structure": "a measured one from the Crystallography Open Database"}, "ground_state": {"method": "r²SCAN+rVV10", "program": "dft", "energy_above_hull_meV_per_atom": 214, "magnetic_order": "none"}, "notes_on_the_results": {"notes": ["Every transition is moved up by 0.77 eV, which makes the least direct gap 4.16 eV, as in HSE06. That is also its band gap, to within 0.02 eV.", "The transition across r²SCAN+rVV10's least direct gap, at a point near k = (−0.08, 0.31, 0.18), is weak: its Kane energy 2|p|²/m is 0.75 eV, as a mean over polarisations. The first transition at that point whose mean Kane energy is 1 eV or more lies 0.24 eV higher. But absorption is strong just above that gap, so the transition across the least direct gap doesn't describe the edge.", "Some polarisation reaches 1 per μm at 4.16 eV, and at 4.34 eV all of them do, a spread of 0.18 eV. The first polarisation lies at 39° from a and the last at 29° from b, 87° apart.", "Up to 11 eV, the mean ε₂, smoothed by 0.1 eV, has 5 peaks, of which the lowest in energy and the most prominent are 4.8 at 4.4 eV, 3.5 at 5.8 eV, 1.5 at 7.5 eV and 1.4 at 9.0 eV."]}, "run_times": {"this_property": ["HSE06 single point with band energies (46 atoms, 18 k-points, bands at 10 k-points): 46 s on 16 vCPUs (Intel Xeon).", "r²SCAN+rVV10 single point with independent-particle optics (46 atoms, 48 k-points, 172 bands, k·p interpolation between the k-points): 47 s on 16 vCPUs (Intel Xeon).", "r²SCAN+rVV10 single point with independent-particle optics (46 atoms, 48 k-points, 1 k-point for the optics, 62 empty bands): 29 s on 16 vCPUs (Intel Xeon).", "Together these used 33 vCPU-minutes."]}}